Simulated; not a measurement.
{"formula": "Gd4Cr4O11", "space_group": "P1", "property": "relaxed structure and formation energy", "method": {"name": "r²SCAN+U (U = 1 eV on Cr)", "program": "dft", "known_error": "On oxides and halides with a U in our tests, it missed measured formation enthalpies by 0.03 eV per atom and volumes by 1% on average. Its competing phases and elements may have used any of our builds. Put on one zero, their energies agreed within 0.13 meV per atom in nine of ten, but about one magnetic run in fifty ended in another state."}, "notes": ["A learned potential took the relaxation's first steps, and DFT finished it. No distortion of lower symmetry was looked for, except any that an order of spins or orbitals brings, so the crystal may be unstable against one.", "The hull is built from a list of measured and predicted phases of these elements, in the same method. Most of those were relaxed by a learned potential and then loosely by DFT, which in a few left the potential's cell as it was.", "The energies of the metals with a U, and of O₂, F₂ and Cl₂, each have a shift that is fitted to measured formation enthalpies.", "A label such as Gd1 counts that element's sites, in the structure's order.", "The formation energy is relative to ferromagnetic hcp Gd, Cr's fitted energy and O₂'s fitted energy.", "Our list of phases has no other structure of this formula, so none was compared.", "In our tests on oxides, the gap in r²SCAN with a U missed measured ones by 0.5 eV on average, and was about as often too wide as too narrow.", "r²SCAN+U can choose the wrong magnetic order, or give one to a crystal that really has none."], "caution": "Some of these results are doubtful; see the notes after them.", "values": {"formation_energy_eV_per_atom": -3.033, "energy_above_hull_meV_per_atom": 81, "band_gap_eV": 1.91, "gap_is_direct": false, "least_direct_gap_eV": 1.93, "density_g_per_cm3": 7.51, "volume_Å3_per_atom": 11.78, "magnetic_order": "ferrimagnetic", "kind_of_order_is_decided_in_this_method": true, "net_moment_μB_per_formula_unit": 0.0, "dimensions_of_bonding": 3, "is_polar": true, "nearest_neighbours_Å": {"Cr–O": 1.97, "Gd–O": 2.25}, "neighbours": {"Gd1": "8 O at 2.28 to 2.73 Å [1 more O at 3.15 Å]", "Gd2 and Gd3": "7 O at 2.25 to 2.67 Å and 6 Cr at 3.06 to 3.37 Å [1 more O at 3.13 to 3.14 Å]", "Gd4": "7 O at 2.27 to 2.69 Å and 5 Cr at 3.06 to 3.32 Å [1 more O at 3.12 Å]", "Cr1": "5 O at 1.98 to 2.05 Å and 4 Gd at 3.08 to 3.23 Å [CrO₅ square pyramid]", "Cr2 and Cr4": "6 O at 1.97 to 2.01 Å [CrO₆ octahedron, angles 87 to 93°]", "Cr3": "5 O at 1.98 to 2.07 Å and 6 Gd at 3.06 to 3.35 Å [CrO₅ square pyramid]", "O1, O5, O6 and O11": "2 Cr at 1.97 to 1.99 Å (148 to 149° apart) and 2 Gd at 2.25 to 2.35 Å", "O2, O3, O4, O8, O9 and O10": "2 Cr at 1.98 to 2.01 Å (145 to 150° apart) and 3 Gd at 2.30 to 2.73 Å", "O7": "2 Cr at 2.05 and 2.07 Å and 3 Gd (1 at 2.27, 1 at 2.55 and 1 at 2.57 Å)"}, "shortest_distances_of_other_pairs_Å": {"Gd–Gd": 3.67, "Cr–Cr": 3.71}, "lowest_mixture_of_other_formulas": [{"formula": "GdCrO3", "space_group": "Pnma", "share_of_atoms": 0.877, "formation_energy_eV_per_atom": -3.168, "structure_is_from": "the Materials Project"}, {"formula": "Gd2O3", "space_group": "Ia-3", "share_of_atoms": 0.088, "formation_energy_eV_per_atom": -3.81, "structure_is_from": "the Materials Project"}, {"formula": "Cr", "share_of_atoms": 0.035}], "energy_above_that_mixture_meV_per_atom": 81}, "structure": {"cell": {"a": 5.304, "b": 5.546, "c": 7.609, "alpha": 89.89, "beta": 89.63, "gamma": 89.57}, "sites": [["Gd", "1a", 0, 0, 0], ["Gd", "1a", 0.0212, 0.1186, 0.5011], ["Gd", "1a", 0.5069, 0.6345, 0.5122], ["Gd", "1a", 0.5417, 0.5072, 0.0141], ["Cr", "1a", 0.0236, 0.5581, 0.7557], ["Cr", "1a", 0.0242, 0.5639, 0.2576], ["Cr", "1a", 0.5076, 0.0721, 0.7572], ["Cr", "1a", 0.5159, 0.068, 0.2565], ["O", "1a", 0.1217, 0.5919, 0.0066], ["O", "1a", 0.2106, 0.8649, 0.705], ["O", "1a", 0.2208, 0.8603, 0.3077], ["O", "1a", 0.3229, 0.3645, 0.3167], ["O", "1a", 0.4148, 0.1027, 0.0085], ["O", "1a", 0.6063, 0.0389, 0.506], ["O", "1a", 0.7048, 0.7567, 0.8067], ["O", "1a", 0.7207, 0.7693, 0.2104], ["O", "1a", 0.8166, 0.2654, 0.8037], ["O", "1a", 0.8239, 0.2651, 0.2067], ["O", "1a", 0.9254, 0.5314, 0.5064]], "relaxed_in": "r²SCAN+U (U = 1 eV on Cr)", "before_relaxation": {"source": "a calculated one from the Open Quantum Materials Database", "space_group": "P1", "cell": {"a": 5.307, "b": 5.595, "c": 7.626, "alpha": 89.84, "beta": 89.71, "gamma": 89.51}, "sites": [["Gd", "1a", 0, 0, 0], ["Gd", "1a", 0.0241, 0.1266, 0.5004], ["Gd", "1a", 0.5075, 0.6447, 0.5103], ["Gd", "1a", 0.548, 0.5081, 0.0122], ["Cr", "1a", 0.0252, 0.5632, 0.755], ["Cr", "1a", 0.0264, 0.5673, 0.2561], ["Cr", "1a", 0.5108, 0.0755, 0.7567], ["Cr", "1a", 0.517, 0.0729, 0.2546], ["O", "1a", 0.1343, 0.6026, 0.0058], ["O", "1a", 0.2091, 0.8735, 0.7003], ["O", "1a", 0.2181, 0.8682, 0.3099], ["O", "1a", 0.3278, 0.3711, 0.3215], ["O", "1a", 0.405, 0.1169, 0.0072], ["O", "1a", 0.6162, 0.0388, 0.504], ["O", "1a", 0.7039, 0.761, 0.8055], ["O", "1a", 0.7184, 0.771, 0.2032], ["O", "1a", 0.823, 0.267, 0.8073], ["O", "1a", 0.8285, 0.267, 0.2007], ["O", "1a", 0.9171, 0.5306, 0.5046]]}}, "notes_on_the_results": {"notes": ["Through its 8 O, Gd1 shares faces with 2 Cr, edges with 4 Gd and 4 Cr, and corners with 6 Gd and 2 Cr. Through their 7 O, Gd2 and Gd4 each share a face with 1 Cr, edges with 3 Gd and 4 Cr, and corners with 6 Gd and 3 Cr. Through its 7 O, Gd3 shares faces with 2 Cr, edges with 2 Gd and 3 Cr, and corners with 8 Gd and 2 Cr. Through its 5 O, Cr1 shares a face with 1 Gd, edges with 3 Gd, and corners with 4 Gd and 5 Cr (Cr–O–Cr 146 to 149°). Through their 6 O, Cr2 and Cr4 each share faces with 2 Gd, edges with 4 Gd, and corners with 2 Gd and 6 Cr (Cr–O–Cr 145 to 150°). Through its 5 O, Cr3 shares a face with 1 Gd, edges with 4 Gd, and corners with 2 Gd and 5 Cr (Cr–O–Cr 146 to 149°).", "The relaxed crystal is itself among the listed phases, one from OQMD.", "The lowest calculated mixture of competing phases rests on the fitted energy of Cr, with which that metal's compounds are usually off by 0.1 eV for each of its atoms, and seldom by over 0.3. Alloys and other metal-rich compounds of Cr are left out in r²SCAN+U, and one of them might lower the mixture.", "Its opposed Gd and Cr moments are equal, as in an antiferromagnet, and it counts as ferrimagnetic only because no symmetry relates their sites.", "Occupations of the d shells' natural orbitals, out of 1 for each spin, with U = 1 eV on Cr: Cr1, majority 0.98 × 2, 0.97, 0.63, 0.28 and minority 0.22, 0.19, 0.09, 0.08, 0.07; Cr2, majority 0.98 × 3, 0.30 × 2 and minority 0.25, 0.24, 0.12, 0.10, 0.09; Cr3, majority 0.98 × 2, 0.97, 0.65, 0.28 and minority 0.22, 0.17, 0.10, 0.08, 0.07; Cr4, majority 0.98 × 3, 0.30 × 2 and minority 0.24 × 2, 0.11, 0.10 × 2.", "The band gap is indirect, from a point near k = (0.4, −0.13, 0.19) to the zone-boundary point k = (0, 0.5, 0). Both edges of the gap belong to the spin of the negative moments. The least direct gap within one spin lies at the zone-boundary point k = (0, 0.5, 0). Here k is in the reciprocal axes of the conventional cell."]}, "run_times": {"relaxation_and_ground_state": ["The learned potential PET-OMat, first guess at the structure, which DFT may not use (19 atoms): 17 s on 4 vCPUs (AMD EPYC).", "r²SCAN+U single point, 6 runs (19 atoms, spin-polarised): from 73 s (36 k-points) to 6.4 min (192 k-points) on 4 vCPUs, summing to 20 min.", "r²SCAN+U single point, 55 runs (spin-polarised, light settings): from 14 s (19 atoms, 90 k-points) to 88 s (38 atoms, 48 k-points) on 16 vCPUs, summing to 44 min.", "r²SCAN+U single point (38 atoms, 98 k-points, spin-polarised): 6 s on one H100 GPU.", "r²SCAN+U search for the lowest filling of the orbitals (19 atoms, 12 k-points, spin-polarised, light settings): 5.3 min on 4 vCPUs (Intel Xeon Platinum 8488C).", "r²SCAN+U relaxation (19 atoms, 180 k-points, spin-polarised, 9 steps): 22 s on one H100 GPU.", "r²SCAN+U relaxation, 2 runs (19 atoms, 36 k-points, spin-polarised): 64 s (5 steps) and 92 s (6 steps) on 4 vCPUs.", "r²SCAN+U relaxation (38 atoms, 18 k-points, spin-polarised, 6 steps): 45 s on 16 vCPUs (Intel Xeon 6975P-C).", "r²SCAN+U single point with band energies, 3 runs (19 atoms, 196 k-points, spin-polarised): from 5 s (bands at 15 k-points) to 6 s (bands at 156 k-points) on one H100 GPU, summing to 18 s.", "Together these used 14 vCPU-hours and 46 s of an H100."]}}